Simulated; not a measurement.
{"formula": "TlPm(SO4)2", "space_group": "C2/m", "property": "electric field gradients and quadrupole couplings", "method": {"name": "r²SCAN", "program": "our DFT code", "known_error": "In our tests on 74 crystals, 83 quadrupole couplings of various elements lay typically 10% from the measured ones, and within 25% four times in five, though small ones can be far off."}, "notes": ["The gradients are for atoms at rest. Vzz is the tensor's principal value of largest size. A coupling is the size of eQVzz/h, for the isotope's tabulated quadrupole moment Q (Stone, IAEA, INDC(NDS)-0833, 2021). A site's number counts its element's sites in the structure's order.", "Spin–orbit coupling is left out, which can move the gradients at and beside Tl. In our tests it moved some heavy elements' by next to nothing, and Bi's in Bi₂Se₃ by over half.", "We haven't compared a gradient at Tl with measurement, so the known error doesn't cover it.", "Any hyperfine field from the 4f moments of Pm is left out.", "The remaining notes are on the crystal's structure and ground state.", "Pm is calculated as trivalent, with its 4f electrons held in the core, so their moment and levels are left out. Its PAW file is pslibrary's, regenerated with an added f projector that was set by agreement with VASP.", "The gap in r²SCAN is usually too narrow, but the 4f levels that are left out, above all Pr's and Tb's, can really lie inside a wide gap, and make the real one narrower still.", "With spin–orbit coupling a gap in r²SCAN is usually too narrow, so it needn't be nearer the real one than the gap without.", "The ground state's values with spin–orbit coupling are our DFT code's without it, plus the changes that VASP finds in r²SCAN, since our DFT code can't add it with our PAW files that hold 4f electrons in the core."], "caution": "The crystal's structure or ground state is in some doubt; see the notes after the results.", "structure": {"cell": {"a": 8.91, "b": 5.58, "c": 8.491, "beta": 92.78}, "sites": [["Tl", "2a", 0, 0, 0], ["Pm", "2c", 0, 0, 0.5], ["S", "4i", 0.3681, 0, 0.7229], ["O", "4i", 0.2462, 0, 0.5967], ["O", "4i", 0.3113, 0, 0.8797], ["O", "8j", 0.0372, 0.2839, 0.3021]], "relaxed_in": "r²SCAN", "starting_structure": "a calculated one, made by putting other elements into a structure from the Materials Project or the Crystallography Open Database and relaxing it with the learned potential PET-OMat"}, "values": {"sites": {"Tl": {"Vzz_1e21_V_per_m2": -4.61, "asymmetry": 0.02}, "Pm": {"Vzz_1e21_V_per_m2": null}, "S": {"Vzz_1e21_V_per_m2": -2.95, "asymmetry": 0.15, "isotope": "33S", "quadrupole_coupling_size_MHz": 4.94, "highest_NQR_line_MHz": 2.48}, "O1": {"Vzz_1e21_V_per_m2": 13.8, "asymmetry": 0.02, "Vzz_axis": "towards a neighbouring S", "isotope": "17O", "quadrupole_coupling_size_MHz": 8.51, "highest_NQR_line_MHz": 2.55}, "O2": {"Vzz_1e21_V_per_m2": 12.8, "asymmetry": 0.05, "Vzz_axis": "towards a neighbouring S", "isotope": "17O", "quadrupole_coupling_size_MHz": 7.91, "highest_NQR_line_MHz": 2.37}, "O3": {"Vzz_1e21_V_per_m2": 13.6, "asymmetry": 0.04, "Vzz_axis": "towards a neighbouring S", "isotope": "17O", "quadrupole_coupling_size_MHz": 8.43, "highest_NQR_line_MHz": 2.53}}}, "ground_state": {"method": "r²SCAN", "program": "our DFT code", "energy_above_hull_meV_per_atom": 24, "magnetic_order_without_4f_moments": "none"}, "notes_on_the_results": {"notes": ["In 10²¹ V/m², Vzz comes out as −8.33 (asymmetry 0.30) at Pm. That isn't given as a value, since the 4f electrons are frozen as a round shell, which leaves out their own gradient.", "By Löwdin's projections, O1's p orbital along the axis of Vzz holds 1.45 electrons, and the two across it 1.79 each on average; O2's p orbital along the axis of Vzz holds 1.44 electrons, and the two across it 1.76 each on average; O3's p orbital along the axis of Vzz holds 1.44 electrons, and the two across it 1.79 each on average. These counts move charge from anions to cations, so they compare only between sites with like neighbours, and to about 0.03 electron. In our tests such counts followed large changes of a gradient, but not always those of about 10%.", "The remaining notes are on the crystal's structure and ground state.", "The ground state's band edges weren't searched for again with spin–orbit coupling, so its gap with that may be too wide."]}, "run_times": {"this_property": ["Our DFT code, r²SCAN single point with electric field gradients (12 atoms, 180 k-points): 18 s on 4 vCPUs (Intel Xeon).", "Our DFT code, r²SCAN single point (12 atoms, 180 k-points): 30 s on 4 vCPUs (Intel Xeon).", "Together these used 3.2 vCPU-minutes."]}}